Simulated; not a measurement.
{"formula": "SrSc4O6", "space_group": "Cmcm", "property": "optical response and colour of a metal", "method": {"name": "r²SCAN", "program": "dft", "known_error": "In our tests on 21 metals, its reflectance near 633 nm missed the measured one by 4 percentage points in the median, but by 19 to 28 in copper, TiN and AuAl₂, and in an earlier test by 38 in VN."}, "notes": ["The spectrum is that of independent particles, without local fields or spin–orbit coupling. The free electrons' damping isn't calculated, but taken as 0.1 eV. The transitions between bands are smeared by 0.1 eV, and their lifetimes, which would smooth peaks and dips, are left out.", "A reflectance is a flat surface's at normal incidence, and the colour is that of its mirror reflection in daylight. They and ε are means over polarisations. The film is free-standing and has that mean ε, and the sunlight is AM1.5G. The sphere is far smaller than the wavelength, and a value for a range is a mean over photon energy. The dip is the lowest clear local minimum from 390 to 750 nm, and its place is only rough.", "The lowest plasmon is taken as the first energy at which ε₁ rises through zero with an ε₂ under 2, or under 5 if that zero is sharp. The strongest peak of energy loss can lie far higher."], "structure": {"cell": {"a": 3.161, "b": 10.436, "c": 16.064}, "sites": [["Sr", "4c", 0, 0.1549, 0.25], ["Sc", "8f", 0, 0.0986, 0.6319], ["Sc", "8f", 0, 0.363, 0.5421], ["O", "4a", 0, 0, 0], ["O", "4c", 0, 0.8331, 0.25], ["O", "8f", 0, 0.2722, 0.0853], ["O", "8f", 0, 0.4655, 0.6531]], "relaxed_in": "r²SCAN", "starting_structure": "a calculated one from the Alexandria database"}, "values": {"unscreened_plasma_energy_of_free_electrons_eV": 2.72, "least_unscreened_plasma_energy_over_polarisations_eV": 1.05, "polarisation_of_plasmon_and_onset": "along a", "lowest_plasmon_eV": 2.3, "interband_onset_eV": null, "width_of_clear_window_above_plasmon_eV": 2.87, "reflectance_percent": {"450 nm": 3, "550 nm": 25, "633 nm": 54, "650 nm": 57}, "permittivity_at_633_nm": {"ε1": -1.6, "ε2": 2.7}, "dip_in_reflectance": {"wavelength_nm": 460, "reflectance_percent": 3}, "interband_ε2": {"0.5 eV": 17, "0.75 eV": 7.4, "1 eV": 8.4, "1.25 eV": 7.2, "1.5 eV": 5.5, "2 eV": 2.4, "3 eV": 0.6, "5 eV": 0.82}, "plasmonic_quality_−ε1/ε2_at_633_nm": 0.59, "colour_CIELAB": {"L*": 59, "a*": 23, "b*": 63, "C*": 67}, "sunlight_absorbed_by_an_opaque_piece_percent": 53, "daylight_through_a_10_nm_film_percent": 85, "width_of_hyperbolic_range_eV": 0.69, "absorption_of_a_small_sphere_in_water_um2_per_um3": {"400 to 700 nm": 21, "700 to 1350 nm": 29}, "mean_interband_ε2_from_800_to_2500_nm": 8.0}, "ground_state": {"method": "r²SCAN", "program": "dft", "energy_above_hull_meV_per_atom": 78, "magnetic_order": "none"}, "notes_on_the_results": {"notes": ["The free electrons' plasma energy is 2.72 eV (3.3 along a, 3.2 along b and 1.0 along c). The plasmon is given for light polarised along a, where the crystal conducts best. With the transitions between bands, the lowest plasmon lies at 2.30 eV, where that polarisation's ε₁ rises through zero and ε₂, with the free electrons' part, is 0.61. By axis, the lowest plasmons are: 2.30 eV along a, 2.15 eV along b and 2.41 eV (a zero at 0.27 eV is too damped) along c.", "For light polarised along a, the ε₂ of the transitions between bands is already over 1 at 0.3 eV, the lowest energy that is looked at, so no onset is given. But it falls under 1 higher up. Counting only energies below 5 eV, it stays there longest from 1.75 eV, and that stretch ends at 5.17 eV. It stays under 1 from the plasmon up to 5.17 eV, which is a clear window of 2.87 eV.", "At 633 nm, by axis, ε is −1.7 + 0.78i along a, −1.1 + 0.86i along b and −2.1 + 6.5i along c. Depending on the polarisation, it reflects 66% along a, 51% along b and 43% along c, a contrast of 23 points.", "Between 0.5 and 5 eV, a small sphere of it in water absorbs with its most prominent peak at 1.71 eV, where its cross-section for each volume is 117 μm² per μm³ and ε is −3.5 + 0.95i for the polarisation that absorbs most. The sphere's plasmon needs ε₁ near −3.5 and a small ε₂.", "From 0.35 eV to 1.04 eV the crystal is hyperbolic: ε₁ is negative for one polarisation and positive for another, and in both larger in size than ε₂. The loss matters least at 0.68 eV, where ε is −44 + 12i along a, −20 + 16i along b and 12 + 3.3i along c. Its lower end is set by the positive ε₁, and just beyond it ε is 3.9 + 4.5i along c. Its upper end is set by the positive ε₁, and just beyond it ε is 12 + 12i along c."]}, "run_times": {"this_property": ["r²SCAN single point with independent-particle optics (22 atoms, 216 k-points, 135 empty bands): 57 min on 16 vCPUs (AMD EPYC)."]}}